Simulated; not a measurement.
{"material": "amorphous SiO₂/largely crystalline HfO₂ with an oxide layer of 50% Tc and 50% Yb", "family": "dipole layers between amorphous silica and largely crystalline hafnia", "design": {"dopant": "Tc", "codopant": "Yb", "share": 50}, "added_cations_1e14_per_cm2": {"Tc": 3.63, "Yb": 3.63}, "method": "Learned potentials made this structure. NEP89 quenched the two films, and PET-MAD relaxed them, and then, with every mass set to 25 u, melted the middle of the stack at 5000 K, held it at 3200 K for 4.5 ps, cooled it to 1400 K in 9 ps and then to 100 K, and relaxed it. r²SCAN in VASP at 420 eV (PAW, Γ point, dipole correction) then relaxed it for up to 12 steps, towards 0.12 eV/Å. Atoms tagged 0 stayed where the potentials put them, and those tagged 2 moved as one body. A threshold shift is the vacuum step of a blank, which is the same stack with a layer of HfO₂, less this stack's. The learned potential is poor for open 4f shells, so it melted Lu in place of Yb, and only the DFT relaxation tells the two apart. There Yb is trivalent, with its 4f electrons held in the core, so their levels are left out of the gap. In trials with Tc alone, no chain of bonds joined the silica to the hafnia in 8 of 11 cells. The shift of such a cell is that of two separate faces with the oxide between them, and not of a bonded gate stack. Our DFT code has no PAW file of Eu, Gd or Yb with 4f in the core, so VASP calculated these cells. The undoped ones are our DFT code's.", "check_against_measurements": "This method missed its check: for six elements, differences between mean shifts were 0.32 V off, where 0.25 was allowed and predicting no change gives 0.44. That supports a large change's direction, and not its size. The other quantities are unchecked. No measured shift was compared for Tc. No measured shift was compared for Yb.", "limits": "There is no silicon channel, gate metal or fixed charge, and the layer was put at the interface by hand. The potentials have no explicit long-range electrostatics. PET-MAD's energies favour large dipoles more than r²SCAN's do, so it probably exaggerates differences between layers. The slab's free faces can set its gap. The melt's height is fixed by an assumed volume for each oxide, which the added thickness mostly repeats.", "note": "This is one small glass. Its step scatters from glass to glass by 0.6 to 1.2 V, depending on the layer, so only the mean of many is a prediction. A state's shares are of its weight inside VASP's PAW spheres, and another division would give other shares.", "zero_of_the_shifts": "The blank only adds HfO₂ to HfO₂, which should shift nothing, yet its vacuum step lies 0.26 ± 0.05 V from that of the stack with no layer, for an unknown cause. So the zero of these shifts is unsure by about that much, and those from the blank were mostly more negative than the measured ones.", "r2SCAN": {"vacuum_step_hafnia_less_silica_eV": -1.548, "slab_gap_eV": 0.256, "highest_filled_state_shares": {"O": 0.94, "Si": 0.0, "Hf": 0.0, "Yb": 0.05, "Tc": 0.01}, "lowest_empty_state_shares": {"O": 0.38, "Si": 0.01, "Hf": 0.0, "Yb": 0.03, "Tc": 0.58}, "threshold_shift_V": 0.403, "largest_force_left_eV_per_angstrom": 0.433, "dopants": {"Tc": {"effective_coordination_number": 3.99, "oxygen_bond_angstrom": 1.742, "share_of_its_oxygens_on_Si": 0.12, "share_of_its_oxygens_on_Hf": 0.35}, "Yb": {"effective_coordination_number": 4.88, "oxygen_bond_angstrom": 2.163, "share_of_its_oxygens_on_Si": 0.47, "share_of_its_oxygens_on_Hf": 0.37}}, "Si_O_Si_bridges": 42, "oxygens_on_one_Si": 12, "O_O_bonds": 0}, "structure_from_the_learned_potentials": {"cell_angstrom": [10.5, 10.5, 31.0], "elements": "O O O O O O O O O Si O O Si Si O Si Si Si O O O O O O O Si O O O O O Si O O O O O O O O O O Si Si Si O Si O O O Si O O O Si Si O O Si Si Si O Si O Si Si O O Si O Si Si O Hf O O Hf Hf Hf O O Hf Hf O O O O Hf O O O O Hf Hf Hf Hf Hf O O O O Hf Hf O O O Hf O Hf O O O Hf Hf O O Hf O O Hf O Hf O O O Hf Hf O O O O O O Hf O O O O O O O O O O O O O O Yb O Tc O Yb O O O O O O O O O Tc O O Tc O O O Yb Tc Yb", "tags": "0110111011010100010100100010011100100001110011011111110100010000010011112111221212211112112211111122211222221222112122222212122111112212221211111111111111111111111111111111", "positions_angstrom": [[2.528, 2.356, 7.826], [0.095, 6.095, 14.678], [9.678, 0.41, 10.547], [9.384, 2.866, 5.553], [2.46, 7.012, 15.669], [0.482, 2.031, 17.393], [6.883, 8.983, 13.15], [5.701, 1.542, 8.211], [4.605, 1.728, 10.531], [2.451, 8.595, 9.533], [9.777, 0.232, 5.823], [2.411, 7.777, 10.916], [1.121, 2.605, 8.6], [1.661, 0.16, 13.022], [4.651, 5.591, 5.283], [5.046, 5.304, 8.438], [5.757, 1.38, 6.598], [10.17, 9.655, 9.697], [10.267, 6.33, 7.639], [9.412, 2.963, 11.298], [6.161, 8.542, 7.941], [0.676, 4.146, 8.443], [3.845, 10.202, 17.04], [8.3, 8.687, 6.271], [2.06, 7.514, 8.424], [2.782, 2.344, 6.207], [5.156, 1.508, 13.198], [6.246, 7.569, 5.498], [6.214, 5.723, 7.406], [9.698, 8.237, 10.295], [1.304, 9.734, 9.561], [1.464, 7.626, 12.195], [2.756, 3.814, 5.519], [6.211, 10.37, 6.124], [7.174, 2.244, 10.221], [10.495, 1.789, 7.758], [9.468, 9.701, 8.277], [2.093, 6.323, 6.114], [4.251, 1.66, 5.985], [3.96, 9.104, 9.277], [1.127, 2.163, 10.142], [6.194, 8.485, 10.601], [6.706, 8.83, 6.444], [8.045, 3.649, 6.14], [6.698, 7.893, 12.025], [3.57, 3.239, 12.42], [3.29, 5.213, 6.102], [7.977, 6.917, 11.757], [0.534, 1.226, 12.568], [4.858, 6.632, 9.346], [3.99, 1.73, 12.036], [5.428, 3.997, 9.304], [5.466, 0.762, 18.778], [0.184, 6.662, 11.966], [1.117, 7.121, 7.153], [7.825, 2.675, 11.664], [1.428, 1.684, 5.558], [7.371, 4.934, 5.311], [9.78, 4.975, 8.405], [10.427, 1.718, 11.164], [6.162, 5.963, 5.8], [6.855, 2.518, 6.163], [9.676, 9.382, 6.707], [8.59, 4.231, 7.58], [10.389, 1.69, 6.127], [5.318, 8.198, 9.272], [3.717, 4.89, 7.632], [0.492, 8.458, 6.461], [4.94, 0.912, 17.245], [9.311, 5.573, 9.87], [5.714, 2.406, 9.574], [9.387, 6.793, 10.952], [3.53, 9.017, 25.717], [2.92, 9.435, 18.695], [5.183, 3.332, 19.805], [3.708, 8.281, 20.368], [1.781, 2.617, 25.286], [1.782, 7.866, 25.284], [10.062, 0.44, 18.241], [7.033, 6.576, 25.653], [3.604, 4.895, 22.145], [3.53, 5.202, 24.186], [5.281, 7.865, 25.285], [10.497, 5.216, 22.126], [7.88, 1.465, 12.716], [0.467, 2.707, 21.882], [7.953, 0.53, 20.792], [0.035, 10.452, 24.186], [10.486, 7.779, 21.407], [5.132, 5.96, 20.354], [0.029, 3.767, 25.71], [5.28, 9.332, 23.897], [0.4, 7.501, 19.238], [5.502, 4.156, 21.611], [2.136, 8.259, 21.74], [6.882, 1.992, 19.554], [3.333, 2.845, 19.157], [6.85, 2.625, 21.606], [0.032, 6.578, 25.653], [3.532, 1.327, 25.659], [1.782, 4.081, 23.895], [9.083, 2.088, 21.591], [1.737, 4.338, 21.495], [8.784, 9.336, 23.893], [1.783, 1.354, 23.705], [8.784, 6.607, 23.699], [8.781, 2.615, 25.279], [0.032, 9.019, 25.71], [8.851, 6.258, 21.467], [7.028, 3.765, 25.706], [5.278, 1.353, 23.699], [7.032, 1.326, 25.65], [9.125, 9.395, 21.003], [1.698, 1.026, 21.285], [5.281, 6.604, 23.701], [6.615, 3.028, 17.716], [5.28, 2.616, 25.28], [8.781, 4.084, 23.891], [8.787, 1.356, 23.697], [0.031, 5.201, 24.184], [1.784, 6.603, 23.701], [7.032, 10.449, 24.184], [6.765, 3.246, 15.059], [3.531, 3.768, 25.712], [2.217, 7.522, 18.32], [7.03, 5.201, 24.184], [3.531, 10.45, 24.19], [10.434, 0.049, 22.153], [1.235, 9.934, 17.549], [1.407, 9.282, 20.174], [3.012, 10.15, 22.055], [7.87, 7.963, 21.287], [1.784, 9.33, 23.893], [8.783, 7.868, 25.281], [3.002, 2.615, 21.228], [3.531, 6.576, 25.656], [0.032, 1.326, 25.656], [5.279, 4.082, 23.89], [10.419, 1.161, 19.994], [7.032, 9.017, 25.71], [8.25, 1.282, 18.025], [10.382, 7.382, 17.1], [2.655, 0.931, 19.362], [4.656, 5.523, 14.735], [9.503, 9.038, 19.075], [3.85, 2.209, 17.22], [7.137, 5.242, 22.036], [8.477, 1.238, 15.49], [6.766, 0.384, 13.992], [1.062, 4.89, 16.953], [4.16, 6.981, 13.961], [3.515, 5.074, 18.54], [10.177, 3.793, 18.517], [8.674, 3.206, 19.954], [1.562, 3.826, 19.525], [2.111, 6.413, 20.561], [5.373, 6.936, 12.593], [8.938, 3.678, 16.63], [6.034, 0.926, 16.08], [4.548, 8.413, 14.709], [4.696, 7.535, 18.159], [1.153, 9.094, 12.783], [7.675, 2.528, 16.344], [1.958, 0.384, 14.555], [9.698, 5.914, 19.56], [0.923, 6.382, 16.102], [2.973, 0.456, 12.102], [2.55, 6.791, 13.149], [6.951, 3.919, 12.206], [2.1, 1.031, 16.43], [3.891, 6.585, 19.313], [5.346, 3.729, 13.428]]}, "structure_after_r2SCAN": {"cell_angstrom": [10.5, 10.5, 31.0], "elements": "O O O O O O O O O Si O O Si Si O Si Si Si O O O O O O O Si O O O O O Si O O O O O O O O O O Si Si Si O Si O O O Si O O O Si Si O O Si Si Si O Si O Si Si O O Si O Si Si O Hf O O Hf Hf Hf O O Hf Hf O O O O Hf O O O O Hf Hf Hf Hf Hf O O O O Hf Hf O O O Hf O Hf O O O Hf Hf O O Hf O O Hf O Hf O O O Hf Hf O O O O O O Hf O O O O O O O O O O O O O O Yb O Tc O Yb O O O O O O O O O Tc O O Tc O O O Yb Tc Yb", "tags": "0110111011010100010100100010011100100001110011011111110100010000010011112111221212211112112211111122211222221222112122222212122111112212221211111111111111111111111111111111", "positions_angstrom": [[2.528, 2.356, 7.826], [0.456, 5.41, 14.852], [9.734, 0.378, 10.591], [9.384, 2.866, 5.553], [2.794, 6.436, 15.738], [0.871, 1.325, 17.664], [6.926, 8.786, 13.178], [5.701, 1.542, 8.211], [4.72, 1.74, 10.642], [2.461, 8.57, 9.55], [9.777, 0.232, 5.823], [2.43, 7.731, 10.933], [1.121, 2.605, 8.6], [1.764, 0.106, 13.078], [4.651, 5.591, 5.283], [5.046, 5.304, 8.438], [5.757, 1.38, 6.598], [10.177, 9.635, 9.7], [10.267, 6.33, 7.639], [9.484, 2.911, 11.383], [6.161, 8.542, 7.941], [0.676, 4.146, 8.443], [4.214, 9.51, 17.214], [8.3, 8.687, 6.271], [2.06, 7.514, 8.424], [2.782, 2.344, 6.207], [5.346, 1.201, 13.3], [6.246, 7.569, 5.498], [6.214, 5.723, 7.406], [9.712, 8.209, 10.306], [1.313, 9.703, 9.583], [1.487, 7.602, 12.216], [2.756, 3.814, 5.519], [6.211, 10.37, 6.124], [7.243, 2.28, 10.219], [10.495, 1.789, 7.758], [9.468, 9.701, 8.277], [2.093, 6.323, 6.114], [4.251, 1.66, 5.985], [3.963, 9.114, 9.31], [1.158, 2.145, 10.139], [6.203, 8.453, 10.596], [6.706, 8.83, 6.444], [8.045, 3.649, 6.14], [6.726, 7.802, 11.974], [3.8, 3.045, 12.765], [3.29, 5.213, 6.102], [7.981, 6.82, 11.717], [0.676, 1.197, 12.592], [4.849, 6.634, 9.344], [4.18, 1.59, 12.174], [5.449, 3.994, 9.3], [5.901, 0.075, 18.936], [0.19, 6.653, 12.024], [1.117, 7.121, 7.153], [7.903, 2.555, 11.701], [1.428, 1.684, 5.558], [7.371, 4.934, 5.311], [9.78, 4.975, 8.405], [10.508, 1.677, 11.205], [6.162, 5.963, 5.8], [6.855, 2.518, 6.163], [9.676, 9.382, 6.707], [8.59, 4.231, 7.58], [10.389, 1.69, 6.127], [5.312, 8.196, 9.259], [3.717, 4.89, 7.632], [0.492, 8.458, 6.461], [5.314, 0.214, 17.434], [9.356, 5.54, 9.888], [5.762, 2.409, 9.59], [9.427, 6.758, 10.959], [3.972, 8.235, 25.902], [3.292, 8.688, 18.852], [5.586, 2.58, 20.044], [4.102, 7.559, 20.517], [2.223, 1.834, 25.472], [2.223, 7.083, 25.469], [10.432, -0.3, 18.437], [7.475, 5.794, 25.838], [4.031, 4.106, 22.332], [3.972, 4.419, 24.371], [5.723, 7.082, 25.47], [10.922, 4.448, 22.315], [7.976, 1.258, 12.648], [0.885, 1.926, 22.068], [8.376, -0.213, 20.955], [0.476, 9.669, 24.371], [10.898, 7.028, 21.586], [5.551, 5.246, 20.576], [0.471, 2.984, 25.895], [5.722, 8.549, 24.082], [0.793, 6.77, 19.427], [5.942, 3.44, 21.812], [2.546, 7.495, 21.921], [7.31, 1.287, 19.747], [3.741, 2.096, 19.397], [7.326, 1.923, 21.776], [0.474, 5.795, 25.838], [3.974, 0.544, 25.844], [2.224, 3.298, 24.08], [9.506, 1.339, 21.773], [2.149, 3.565, 21.709], [9.225, 8.553, 24.078], [2.225, 0.572, 23.89], [9.226, 5.824, 23.884], [9.223, 1.832, 25.464], [0.474, 8.236, 25.896], [9.285, 5.535, 21.684], [7.47, 2.983, 25.891], [5.72, 0.57, 23.884], [7.474, 0.543, 25.835], [9.555, 8.668, 21.188], [2.111, 0.245, 21.479], [5.723, 5.821, 23.886], [7.087, 2.389, 17.972], [5.721, 1.833, 25.465], [9.222, 3.301, 24.077], [9.228, 0.573, 23.882], [0.472, 4.418, 24.37], [2.226, 5.82, 23.886], [7.473, 9.667, 24.369], [7.082, 2.625, 15.3], [3.973, 2.986, 25.897], [2.594, 6.765, 18.472], [7.472, 4.418, 24.369], [3.973, 9.668, 24.375], [10.88, -0.744, 22.359], [1.608, 9.245, 17.705], [1.811, 8.495, 20.339], [3.424, 9.364, 22.237], [8.316, 7.229, 21.492], [2.226, 8.547, 24.078], [9.224, 7.085, 25.466], [3.389, 1.843, 21.424], [3.973, 5.793, 25.841], [0.473, 0.544, 25.841], [5.72, 3.3, 24.075], [10.828, 0.311, 20.217], [7.474, 8.234, 25.895], [8.639, 0.553, 18.108], [10.773, 6.68, 17.269], [3.076, 0.153, 19.563], [4.85, 5.308, 14.667], [9.918, 8.294, 19.262], [4.229, 1.516, 17.447], [7.589, 4.503, 22.225], [8.811, 0.642, 15.558], [7.046, 0.164, 14.082], [1.497, 4.228, 17.104], [4.232, 6.723, 13.93], [3.951, 4.303, 18.793], [10.607, 3.114, 18.704], [9.151, 2.4, 20.097], [1.967, 3.072, 19.738], [2.54, 5.667, 20.764], [5.33, 6.867, 12.531], [9.362, 3.011, 16.804], [6.365, 0.311, 16.238], [4.666, 8.082, 14.761], [5.091, 6.762, 18.339], [1.197, 9.062, 12.815], [8.076, 1.888, 16.553], [2.076, 0.237, 14.625], [10.114, 5.176, 19.751], [1.304, 5.713, 16.252], [3.094, 0.366, 12.17], [2.588, 6.759, 13.201], [7.047, 3.736, 12.408], [2.462, 0.391, 16.616], [4.309, 5.838, 19.526], [5.643, 3.35, 13.791]]}, "run_times": ["melt and quench of 2 cells with the learned potential PET-MAD, 64 runs (172 atoms): 3,918 to 6,129 s each on 4 vCPUs (AMD EPYC).", "r²SCAN relaxation in VASP, 125 runs (172 atoms): 1,512 to 23,569 s each on 16 vCPUs (AMD EPYC, Intel Xeon).", "HSE06 single point in VASP, 4 runs (172 atoms): 1,584 to 2,868 s each on 16 vCPUs (AMD EPYC).", "r²SCAN relaxation in VASP, with no result as it passed its time limit, 2 runs: 24,004 s each on 16 vCPUs (AMD EPYC)."]}